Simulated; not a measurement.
{"material": "amorphous Hf₀.₇Ga₀.₃O₁.₈₅ on 4H-SiC", "family": "amorphous insulators on GaN and silicon carbide", "design": {"channel": "4H-SiC", "host": "Hf", "guest": "Ga", "share": 0.3, "nitrogen": 0}, "what": "one periodic stack of amorphous Hf₀.₇Ga₀.₃O₁.₈₅ and 4H-SiC(0001), with two interfaces", "formula": "Ga10Hf24C120H24O75Si120", "method": "Quenched from the melt with the learned potential PET-MAD, and partly relaxed in r²SCAN with the channel's inner planes held. The barriers use this stack's line-up, HSE06 edges for the channel, and dielectric-dependent PBE0 edges for the vibrating glass. The channel is two mirrored halves, whose backs are capped with hydrogen and face each other across a gap.", "check_against_measurements": {"summary": "Barriers for holes were compared with 18 photoemission values from three groups, mostly of simple oxides on GaN. A change of insulator within one group's values was 0.63 eV off, against 1.03 eV for predicting no change, but among the metal oxides alone it was hardly better than predicting no change. Barriers for electrons failed the same check (1.6 eV off, no better than no change), and oxynitrides, the interface's own dipole and the other properties are unchecked.", "properties": {"barrier for holes": {"bar": "missed, with an error in a change of 0.63 eV, where 0.5 was allowed and predicting no change gives 1.03", "least_change_taken_as_resolved": "0.65 eV"}}, "failed": {"barrier for electrons": "an error in a change of 1.63 eV, against a bar of 0.50 and 1.60 for predicting no change"}}, "known_limit": "Against 12 measured cases on GaN and SiC, ten of this method's conduction edges were within about 0.8 eV, as often high as low. MgO's was about 3 eV too low, and that of an oxide of Al and Ti 1.5 eV too high. So a change in the barrier for electrons between insulators was no better than predicting none.", "caveats": ["By our own rule, a cell is partly crystallised if its cations' strongest Bragg peak is over half a perfect crystal's. Glassy ones have 0.15 to 0.4 of it, and some lie between.", "The hybrid's gaps of these glasses can miss those of real films by about 2 eV either way. Silica's is 9.9 eV against a measured 8.9 (Afanas'ev and Stesmans, 2000), and MgO's barriers on GaN are 2.3 eV for holes and 0.1 for electrons, against a measured 1.2 and 2.8 (Supardan and colleagues, 2019)."], "against_photoemission": "This very pair wasn't compared. In the check's HfO₂ on 4H-SiC, the insulator's conduction edge over the channel's valence edge is 0.23 eV above one group's measured value, and the barrier for holes is 0.57 eV above one group's measured value. This design may miss by another amount.", "quench_ps": 13.8, "partly_crystallised": false, "strongest_bragg_peak_of_the_cations": 0.41, "barriers_ev": {"electrons": 0.749, "holes": 2.083}, "r2scan_gap_at_one_k_point_ev": 2.584, "largest_force_left_ev_angstrom": 0.075, "structure_from_learned_potential": {"lattice_angstrom": [[9.228, 5.328, 0.0], [-9.228, 5.328, 0.0], [0.0, 0.0, 44.597]], "sites_fractional": [["Si", 0.0011, 0.5002, 0.6151], ["Si", 0.1674, 0.8328, 0.6152], ["Si", 0.0065, 0.0013, 0.6167], ["Si", 0.1682, 0.3341, 0.6146], ["Si", 0.3334, 0.6665, 0.6133], ["Si", 0.3357, 0.1671, 0.6181], ["Si", 0.5016, 0.5039, 0.6162], ["Si", 0.6733, 0.8344, 0.6141], ["Si", 0.5052, 0.0014, 0.6148], ["Si", 0.6659, 0.3317, 0.6161], ["Si", 0.8349, 0.6657, 0.6152], ["Si", 0.8352, 0.1651, 0.6151], ["C", 0.1667, 0.6668, 0.6002], ["C", 0.3362, 0.0012, 0.6021], ["C", 0.171, 0.1677, 0.6019], ["C", 0.335, 0.501, 0.6004], ["C", 0.5033, 0.8339, 0.6009], ["C", 0.4996, 0.3342, 0.6025], ["C", 0.6689, 0.6664, 0.6008], ["C", 0.8391, 0.0007, 0.6009], ["C", 0.6687, 0.167, 0.6008], ["C", 0.8334, 0.498, 0.6014], ["C", 0.0019, 0.8334, 0.6012], ["C", 0.0005, 0.3335, 0.601], ["Si", 0.1662, 0.6666, 0.558], ["Si", 0.3338, 0.0006, 0.5588], ["Si", 0.1678, 0.1667, 0.5589], ["Si", 0.3337, 0.5, 0.5581], ["Si", 0.5006, 0.8336, 0.5581], ["Si", 0.4993, 0.3332, 0.5591], ["Si", 0.667, 0.6664, 0.5583], ["Si", 0.8348, 0.0001, 0.5584], ["Si", 0.6668, 0.1668, 0.5583], ["Si", 0.8331, 0.4994, 0.5586], ["Si", 0.0002, 0.8335, 0.5586], ["Si", 0.9998, 0.3334, 0.5584], ["C", 0.1667, 0.5, 0.544], ["C", 0.3333, 0.8333, 0.544], ["C", 0.1667, 1.0, 0.544], ["C", 0.3333, 0.3333, 0.544], ["C", 0.5, 0.6667, 0.544], ["C", 0.5, 0.1667, 0.544], ["C", 0.6667, 0.5, 0.544], ["C", 0.8333, 0.8333, 0.544], ["C", 0.6667, 1.0, 0.544], ["C", 0.8333, 0.3333, 0.544], ["C", 0.0, 0.6667, 0.544], ["C", 0.0, 0.1667, 0.544], ["Si", 0.1667, 0.5, 0.5016], ["Si", 0.3333, 0.8333, 0.5016], ["Si", 0.1667, 1.0, 0.5016], ["Si", 0.3333, 0.3333, 0.5016], ["Si", 0.5, 0.6667, 0.5016], ["Si", 0.5, 0.1667, 0.5016], ["Si", 0.6667, 0.5, 0.5016], ["Si", 0.8333, 0.8333, 0.5016], ["Si", 0.6667, 1.0, 0.5016], ["Si", 0.8333, 0.3333, 0.5016], ["Si", 0.0, 0.6667, 0.5016], ["Si", 0.0, 0.1667, 0.5016], ["C", 0.1667, 0.6667, 0.4874], ["C", 0.3333, 0.0, 0.4874], ["C", 0.1667, 0.1667, 0.4874], ["C", 0.3333, 0.5, 0.4874], ["C", 0.5, 0.8333, 0.4874], ["C", 0.5, 0.3333, 0.4874], ["C", 0.6667, 0.6667, 0.4874], ["C", 0.8333, 0.0, 0.4874], ["C", 0.6667, 0.1667, 0.4874], ["C", 0.8333, 0.5, 0.4874], ["C", 0.0, 0.8333, 0.4874], ["C", 0.0, 0.3333, 0.4874], ["Si", 0.1667, 0.6667, 0.4451], ["Si", 0.3333, 0.0, 0.4451], ["Si", 0.1667, 0.1667, 0.4451], ["Si", 0.3333, 0.5, 0.4451], ["Si", 0.5, 0.8333, 0.4451], ["Si", 0.5, 0.3333, 0.4451], ["Si", 0.6667, 0.6667, 0.4451], ["Si", 0.8333, 0.0, 0.4451], ["Si", 0.6667, 0.1667, 0.4451], ["Si", 0.8333, 0.5, 0.4451], ["Si", 0.0, 0.8333, 0.4451], ["Si", 0.0, 0.3333, 0.4451], ["C", 1.0, 0.5, 0.4311], ["C", 0.1667, 0.8333, 0.4311], ["C", 0.0, 0.0, 0.4311], ["C", 0.1667, 0.3333, 0.4311], ["C", 0.3333, 0.6667, 0.4311], ["C", 0.3333, 0.1667, 0.4311], ["C", 0.5, 0.5, 0.4311], ["C", 0.6667, 0.8333, 0.4311], ["C", 0.5, 1.0, 0.4311], ["C", 0.6667, 0.3333, 0.4311], ["C", 0.8333, 0.6667, 0.4311], ["C", 0.8333, 0.1667, 0.4311], ["Si", 1.0, 0.5, 0.3887], ["Si", 0.1667, 0.8333, 0.3887], ["Si", 0.0, 0.0, 0.3887], ["Si", 0.1667, 0.3333, 0.3887], ["Si", 0.3333, 0.6667, 0.3887], ["Si", 0.3333, 0.1667, 0.3887], ["Si", 0.5, 0.5, 0.3887], ["Si", 0.6667, 0.8333, 0.3887], ["Si", 0.5, 1.0, 0.3887], ["Si", 0.6667, 0.3333, 0.3887], ["Si", 0.8333, 0.6667, 0.3887], ["Si", 0.8333, 0.1667, 0.3887], ["C", 0.1667, 0.6667, 0.3745], ["C", 0.3333, 0.0, 0.3745], ["C", 0.1667, 0.1667, 0.3745], ["C", 0.3333, 0.5, 0.3745], ["C", 0.5, 0.8333, 0.3745], ["C", 0.5, 0.3333, 0.3745], ["C", 0.6667, 0.6667, 0.3745], ["C", 0.8333, 0.0, 0.3745], ["C", 0.6667, 0.1667, 0.3745], ["C", 0.8333, 0.5, 0.3745], ["C", 0.0, 0.8333, 0.3745], ["C", 0.0, 0.3333, 0.3745], ["H", 0.1667, 0.6667, 0.3505], ["H", 0.3333, 0.0, 0.3505], ["H", 0.1667, 0.1667, 0.3505], ["H", 0.3333, 0.5, 0.3505], ["H", 0.5, 0.8333, 0.3505], ["H", 0.5, 0.3333, 0.3505], ["H", 0.6667, 0.6667, 0.3505], ["H", 0.8333, 0.0, 0.3505], ["H", 0.6667, 0.1667, 0.3505], ["H", 0.8333, 0.5, 0.3505], ["H", 0.0, 0.8333, 0.3505], ["H", 0.0, 0.3333, 0.3505], ["Si", 0.9944, 0.5006, 0.9984], ["Si", 0.1618, 0.8299, 0.0005], ["Si", 0.0015, 0.0073, 0.9976], ["Si", 0.1677, 0.3387, 0.0028], ["Si", 0.3291, 0.6643, 0.0001], ["Si", 0.3313, 0.1634, 0.0008], ["Si", 0.5005, 0.501, 0.0005], ["Si", 0.6644, 0.8334, 0.9982], ["Si", 0.497, 0.9981, 0.0], ["Si", 0.6622, 0.3318, 0.9972], ["Si", 0.8314, 0.6687, 0.9977], ["Si", 0.8271, 0.1646, 0.9992], ["C", 0.1616, 0.664, 0.014], ["C", 0.33, 0.9965, 0.0142], ["C", 0.1664, 0.1681, 0.014], ["C", 0.3356, 0.5029, 0.0153], ["C", 0.4986, 0.8325, 0.0133], ["C", 0.498, 0.3319, 0.0136], ["C", 0.667, 0.6692, 0.0131], ["C", 0.8316, 0.9999, 0.0126], ["C", 0.6625, 0.1667, 0.0134], ["C", 0.8285, 0.5003, 0.0124], ["C", 0.9972, 0.8363, 0.0124], ["C", 0.9948, 0.3336, 0.0135], ["Si", 0.1653, 0.6658, 0.0564], ["Si", 0.3329, 0.9993, 0.0566], ["Si", 0.1664, 0.1664, 0.0565], ["Si", 0.3342, 0.5008, 0.057], ["Si", 0.5002, 0.8333, 0.0561], ["Si", 0.5001, 0.3331, 0.0562], ["Si", 0.6672, 0.6675, 0.056], ["Si", 0.8331, 0.9997, 0.0557], ["Si", 0.666, 0.1671, 0.056], ["Si", 0.8323, 0.5, 0.0556], ["Si", 0.999, 0.8339, 0.0557], ["Si", 0.9984, 0.3335, 0.0562], ["C", 0.1667, 0.5, 0.0705], ["C", 0.3333, 0.8333, 0.0705], ["C", 0.1667, 1.0, 0.0705], ["C", 0.3333, 0.3333, 0.0705], ["C", 0.5, 0.6667, 0.0705], ["C", 0.5, 0.1667, 0.0705], ["C", 0.6667, 0.5, 0.0705], ["C", 0.8333, 0.8333, 0.0705], ["C", 0.6667, 1.0, 0.0705], ["C", 0.8333, 0.3333, 0.0705], ["C", 0.0, 0.6667, 0.0705], ["C", 0.0, 0.1667, 0.0705], ["Si", 0.1667, 0.5, 0.1129], ["Si", 0.3333, 0.8333, 0.1129], ["Si", 0.1667, 1.0, 0.1129], ["Si", 0.3333, 0.3333, 0.1129], ["Si", 0.5, 0.6667, 0.1129], ["Si", 0.5, 0.1667, 0.1129], ["Si", 0.6667, 0.5, 0.1129], ["Si", 0.8333, 0.8333, 0.1129], ["Si", 0.6667, 1.0, 0.1129], ["Si", 0.8333, 0.3333, 0.1129], ["Si", 0.0, 0.6667, 0.1129], ["Si", 0.0, 0.1667, 0.1129], ["C", 0.1667, 0.6667, 0.1271], ["C", 0.3333, 0.0, 0.1271], ["C", 0.1667, 0.1667, 0.1271], ["C", 0.3333, 0.5, 0.1271], ["C", 0.5, 0.8333, 0.1271], ["C", 0.5, 0.3333, 0.1271], ["C", 0.6667, 0.6667, 0.1271], ["C", 0.8333, 0.0, 0.1271], ["C", 0.6667, 0.1667, 0.1271], ["C", 0.8333, 0.5, 0.1271], ["C", 0.0, 0.8333, 0.1271], ["C", 0.0, 0.3333, 0.1271], ["Si", 0.1667, 0.6667, 0.1694], ["Si", 0.3333, 0.0, 0.1694], ["Si", 0.1667, 0.1667, 0.1694], ["Si", 0.3333, 0.5, 0.1694], ["Si", 0.5, 0.8333, 0.1694], ["Si", 0.5, 0.3333, 0.1694], ["Si", 0.6667, 0.6667, 0.1694], ["Si", 0.8333, 0.0, 0.1694], ["Si", 0.6667, 0.1667, 0.1694], ["Si", 0.8333, 0.5, 0.1694], ["Si", 0.0, 0.8333, 0.1694], ["Si", 0.0, 0.3333, 0.1694], ["C", 1.0, 0.5, 0.1834], ["C", 0.1667, 0.8333, 0.1834], ["C", 0.0, 0.0, 0.1834], ["C", 0.1667, 0.3333, 0.1834], ["C", 0.3333, 0.6667, 0.1834], ["C", 0.3333, 0.1667, 0.1834], ["C", 0.5, 0.5, 0.1834], ["C", 0.6667, 0.8333, 0.1834], ["C", 0.5, 1.0, 0.1834], ["C", 0.6667, 0.3333, 0.1834], ["C", 0.8333, 0.6667, 0.1834], ["C", 0.8333, 0.1667, 0.1834], ["Si", 1.0, 0.5, 0.2258], ["Si", 0.1667, 0.8333, 0.2258], ["Si", 0.0, 0.0, 0.2258], ["Si", 0.1667, 0.3333, 0.2258], ["Si", 0.3333, 0.6667, 0.2258], ["Si", 0.3333, 0.1667, 0.2258], ["Si", 0.5, 0.5, 0.2258], ["Si", 0.6667, 0.8333, 0.2258], ["Si", 0.5, 1.0, 0.2258], ["Si", 0.6667, 0.3333, 0.2258], ["Si", 0.8333, 0.6667, 0.2258], ["Si", 0.8333, 0.1667, 0.2258], ["C", 0.1667, 0.6667, 0.24], ["C", 0.3333, 0.0, 0.24], ["C", 0.1667, 0.1667, 0.24], ["C", 0.3333, 0.5, 0.24], ["C", 0.5, 0.8333, 0.24], ["C", 0.5, 0.3333, 0.24], ["C", 0.6667, 0.6667, 0.24], ["C", 0.8333, 0.0, 0.24], ["C", 0.6667, 0.1667, 0.24], ["C", 0.8333, 0.5, 0.24], ["C", 0.0, 0.8333, 0.24], ["C", 0.0, 0.3333, 0.24], ["H", 0.1667, 0.6667, 0.264], ["H", 0.3333, 0.0, 0.264], ["H", 0.1667, 0.1667, 0.264], ["H", 0.3333, 0.5, 0.264], ["H", 0.5, 0.8333, 0.264], ["H", 0.5, 0.3333, 0.264], ["H", 0.6667, 0.6667, 0.264], ["H", 0.8333, 0.0, 0.264], ["H", 0.6667, 0.1667, 0.264], ["H", 0.8333, 0.5, 0.264], ["H", 0.0, 0.8333, 0.264], ["H", 0.0, 0.3333, 0.264], ["O", 0.5106, 0.9967, 0.6529], ["Hf", 0.1473, 0.3243, 0.7406], ["O", 0.8256, 0.1494, 0.6513], ["Hf", 0.7646, 0.5485, 0.8696], ["O", 0.3461, 0.9831, 0.6984], ["Hf", 0.5264, 0.1941, 0.6856], ["O", 0.8179, 0.4269, 0.7661], ["O", 0.0257, 0.379, 0.7098], ["O", 0.8105, 0.1574, 0.9626], ["O", 0.6812, 0.8541, 0.8984], ["O", 0.9462, 0.255, 0.758], ["O", 0.561, 0.3276, 0.7875], ["Hf", 0.9379, 0.6233, 0.7896], ["O", 0.2823, 0.945, 0.8538], ["O", 0.338, 0.1571, 0.6561], ["O", 0.8819, 0.5815, 0.8333], ["Hf", 0.2642, 0.7641, 0.876], ["Hf", 0.1541, 0.0294, 0.6881], ["O", 0.0265, 0.3088, 0.9196], ["O", 0.1783, 0.6862, 0.699], ["O", 0.3155, 0.651, 0.9642], ["O", 0.1514, 0.1794, 0.7125], ["O", 0.0154, 0.0313, 0.9606], ["O", 0.1904, 0.2187, 0.7772], ["O", 0.1132, 0.6836, 0.7662], ["O", 0.0787, 0.8709, 0.802], ["O", 0.151, 0.8487, 0.9074], ["O", 0.2652, 0.518, 0.768], ["Ga", 0.0952, 0.1997, 0.9388], ["O", 0.8489, 0.7166, 0.9018], ["O", 0.5013, 0.5188, 0.6528], ["O", 0.3288, 0.4687, 0.8246], ["O", 0.5237, 0.3111, 0.7184], ["O", 0.3133, 0.496, 0.7115], ["Ga", 0.8547, 0.3347, 0.731], ["O", 0.8386, 0.6603, 0.6518], ["O", 0.2777, 0.3126, 0.9204], ["O", 0.3355, 0.15, 0.9635], ["O", 0.6619, 0.8326, 0.9605], ["O", 0.7519, 0.9686, 0.8264], ["Ga", 0.1187, 0.0181, 0.7742], ["Hf", 0.6158, 0.8032, 0.8491], ["O", 0.0293, 0.0064, 0.653], ["O", 0.9291, 0.9792, 0.7695], ["O", 0.4186, 0.1555, 0.9067], ["O", 0.0115, 0.5116, 0.6527], ["Hf", 0.4579, 0.6419, 0.7419], ["O", 0.6089, 0.4845, 0.9077], ["Hf", 0.8672, 0.1034, 0.7933], ["Hf", 0.5088, 0.4488, 0.8162], ["Hf", 0.6177, 0.9609, 0.9271], ["O", 0.4878, 0.9883, 0.9627], ["O", 0.6537, 0.3265, 0.96], ["Hf", 0.235, 0.8251, 0.736], ["O", 0.8197, 0.6737, 0.7636], ["O", 0.8674, 0.4847, 0.9033], ["O", 0.1563, 0.8237, 0.9634], ["Ga", 0.5348, 0.9025, 0.7786], ["O", 0.2086, 0.9925, 0.7433], ["O", 0.4199, 0.8963, 0.9094], ["O", 0.5106, 0.7999, 0.6955], ["O", 0.98, 0.5032, 0.961], ["Ga", 0.5626, 0.1631, 0.7985], ["O", 0.4214, 0.7401, 0.8644], ["O", 0.1973, 0.6845, 0.827], ["O", 0.1762, 0.3547, 0.9667], ["O", 0.455, 0.6151, 0.9168], ["Hf", 0.8141, 0.8327, 0.7363], ["O", 0.1684, 0.3469, 0.651], ["Hf", 0.9604, 0.6405, 0.6827], ["O", 0.325, 0.668, 0.6507], ["O", 0.0028, 0.8231, 0.7061], ["Hf", 0.9878, 0.6743, 0.9282], ["Ga", 0.5702, 0.6752, 0.677], ["O", 0.5139, 0.5025, 0.9638], ["Hf", 0.2559, 0.5127, 0.9299], ["O", 0.8342, 0.6765, 0.9601], ["Ga", 0.2968, 0.6083, 0.8057], ["Hf", 0.1734, 0.4897, 0.679], ["Hf", 0.317, 0.9746, 0.9346], ["Ga", 0.3424, 0.8338, 0.6726], ["O", 0.6467, 0.6351, 0.8421], ["O", 0.8365, 0.9748, 0.7057], ["O", 0.6764, 0.0984, 0.7805], ["Hf", 0.8498, 0.3181, 0.93], ["O", 0.6356, 0.641, 0.7154], ["O", 0.5683, 0.1313, 0.8384], ["O", 0.7028, 0.1485, 0.9084], ["O", 0.4876, 0.761, 0.8078], ["O", 0.3984, 0.7983, 0.749], ["Ga", 0.2436, 0.8737, 0.8145], ["Hf", 0.7052, 0.0096, 0.6827], ["O", 0.3972, 0.9775, 0.7891], ["O", 0.6523, 0.3173, 0.6525], ["Hf", 0.4688, 0.3328, 0.9339], ["O", 0.6806, 0.8372, 0.6512], ["O", 0.1603, 0.6104, 0.9078], ["Hf", 0.6618, 0.6828, 0.9267], ["O", 0.1704, 0.8283, 0.6524], ["O", 0.6905, 0.169, 0.7071], ["O", 0.5253, 0.5287, 0.7708], ["O", 0.8276, 0.4915, 0.7115], ["Ga", 0.1923, 0.2755, 0.8171], ["O", 0.0102, 0.2265, 0.8234], ["Hf", 0.6558, 0.4631, 0.7467], ["O", 0.5842, 0.3795, 0.8526], ["O", 0.3304, 0.2316, 0.8315], ["O", 0.648, 0.8332, 0.7562], ["Hf", 0.4321, 0.1621, 0.8601]]}, "structure_after_r2scan": {"lattice_angstrom": [[9.228, 5.328, 0.0], [-9.228, 5.328, 0.0], [0.0, 0.0, 44.597]], "sites_fractional": [["Si", 0.0019, 0.5005, 0.6151], ["Si", 0.1679, 0.8333, 0.6152], ["Si", 0.0065, 0.0014, 0.6164], ["Si", 0.1686, 0.3346, 0.6145], ["Si", 0.3336, 0.6666, 0.613], ["Si", 0.3362, 0.1673, 0.6178], ["Si", 0.5019, 0.5046, 0.616], ["Si", 0.6735, 0.8345, 0.6139], ["Si", 0.5056, 0.0019, 0.6144], ["Si", 0.6665, 0.332, 0.6157], ["Si", 0.8355, 0.6656, 0.615], ["Si", 0.8353, 0.1652, 0.6148], ["C", 0.1672, 0.6673, 0.6002], ["C", 0.3364, 0.0013, 0.6019], ["C", 0.1712, 0.1682, 0.6019], ["C", 0.3352, 0.5011, 0.6003], ["C", 0.5036, 0.834, 0.6008], ["C", 0.5002, 0.3349, 0.6025], ["C", 0.6696, 0.6667, 0.6007], ["C", 0.8391, 0.0008, 0.6008], ["C", 0.6691, 0.1675, 0.6006], ["C", 0.8342, 0.4982, 0.6013], ["C", 0.0021, 0.8335, 0.6012], ["C", 0.0009, 0.3336, 0.601], ["Si", 0.1662, 0.6666, 0.558], ["Si", 0.3337, 0.0005, 0.5588], ["Si", 0.1678, 0.1668, 0.5589], ["Si", 0.3337, 0.4999, 0.5581], ["Si", 0.5006, 0.8335, 0.5581], ["Si", 0.4993, 0.3334, 0.5591], ["Si", 0.6672, 0.6664, 0.5583], ["Si", 0.8349, 0.0, 0.5584], ["Si", 0.667, 0.1669, 0.5583], ["Si", 0.8334, 0.4993, 0.5586], ["Si", 0.0002, 0.8334, 0.5586], ["Si", 0.9998, 0.3334, 0.5584], ["C", 0.1667, 0.5, 0.544], ["C", 0.3333, 0.8333, 0.544], ["C", 0.1667, 1.0, 0.544], ["C", 0.3333, 0.3333, 0.544], ["C", 0.5, 0.6667, 0.544], ["C", 0.5, 0.1667, 0.544], ["C", 0.6667, 0.5, 0.544], ["C", 0.8333, 0.8333, 0.544], ["C", 0.6667, 1.0, 0.544], ["C", 0.8333, 0.3333, 0.544], ["C", 0.0, 0.6667, 0.544], ["C", 0.0, 0.1667, 0.544], ["Si", 0.1667, 0.5, 0.5016], ["Si", 0.3333, 0.8333, 0.5016], ["Si", 0.1667, 1.0, 0.5016], ["Si", 0.3333, 0.3333, 0.5016], ["Si", 0.5, 0.6667, 0.5016], ["Si", 0.5, 0.1667, 0.5016], ["Si", 0.6667, 0.5, 0.5016], ["Si", 0.8333, 0.8333, 0.5016], ["Si", 0.6667, 1.0, 0.5016], ["Si", 0.8333, 0.3333, 0.5016], ["Si", 0.0, 0.6667, 0.5016], ["Si", 0.0, 0.1667, 0.5016], ["C", 0.1667, 0.6667, 0.4874], ["C", 0.3333, 0.0, 0.4874], ["C", 0.1667, 0.1667, 0.4874], ["C", 0.3333, 0.5, 0.4874], ["C", 0.5, 0.8333, 0.4874], ["C", 0.5, 0.3333, 0.4874], ["C", 0.6667, 0.6667, 0.4874], ["C", 0.8333, 0.0, 0.4874], ["C", 0.6667, 0.1667, 0.4874], ["C", 0.8333, 0.5, 0.4874], ["C", 0.0, 0.8333, 0.4874], ["C", 0.0, 0.3333, 0.4874], ["Si", 0.1667, 0.6667, 0.4451], ["Si", 0.3333, 0.0, 0.4451], ["Si", 0.1667, 0.1667, 0.4451], ["Si", 0.3333, 0.5, 0.4451], ["Si", 0.5, 0.8333, 0.4451], ["Si", 0.5, 0.3333, 0.4451], ["Si", 0.6667, 0.6667, 0.4451], ["Si", 0.8333, 0.0, 0.4451], ["Si", 0.6667, 0.1667, 0.4451], ["Si", 0.8333, 0.5, 0.4451], ["Si", 0.0, 0.8333, 0.4451], ["Si", 0.0, 0.3333, 0.4451], ["C", 1.0, 0.5, 0.4311], ["C", 0.1667, 0.8333, 0.4311], ["C", 0.0, 0.0, 0.4311], ["C", 0.1667, 0.3333, 0.4311], ["C", 0.3333, 0.6667, 0.4311], ["C", 0.3333, 0.1667, 0.4311], ["C", 0.5, 0.5, 0.4311], ["C", 0.6667, 0.8333, 0.4311], ["C", 0.5, 1.0, 0.4311], ["C", 0.6667, 0.3333, 0.4311], ["C", 0.8333, 0.6667, 0.4311], ["C", 0.8333, 0.1667, 0.4311], ["Si", 1.0, 0.5, 0.3887], ["Si", 0.1667, 0.8333, 0.3887], ["Si", 0.0, 0.0, 0.3887], ["Si", 0.1667, 0.3333, 0.3887], ["Si", 0.3333, 0.6667, 0.3887], ["Si", 0.3333, 0.1667, 0.3887], ["Si", 0.5, 0.5, 0.3887], ["Si", 0.6667, 0.8333, 0.3887], ["Si", 0.5, 1.0, 0.3887], ["Si", 0.6667, 0.3333, 0.3887], ["Si", 0.8333, 0.6667, 0.3887], ["Si", 0.8333, 0.1667, 0.3887], ["C", 0.1667, 0.6667, 0.3745], ["C", 0.3333, 0.0, 0.3745], ["C", 0.1667, 0.1667, 0.3745], ["C", 0.3333, 0.5, 0.3745], ["C", 0.5, 0.8333, 0.3745], ["C", 0.5, 0.3333, 0.3745], ["C", 0.6667, 0.6667, 0.3745], ["C", 0.8333, 0.0, 0.3745], ["C", 0.6667, 0.1667, 0.3745], ["C", 0.8333, 0.5, 0.3745], ["C", 0.0, 0.8333, 0.3745], ["C", 0.0, 0.3333, 0.3745], ["H", 0.1667, 0.6667, 0.3505], ["H", 0.3333, 0.0, 0.3505], ["H", 0.1667, 0.1667, 0.3505], ["H", 0.3333, 0.5, 0.3505], ["H", 0.5, 0.8333, 0.3505], ["H", 0.5, 0.3333, 0.3505], ["H", 0.6667, 0.6667, 0.3505], ["H", 0.8333, 0.0, 0.3505], ["H", 0.6667, 0.1667, 0.3505], ["H", 0.8333, 0.5, 0.3505], ["H", 0.0, 0.8333, 0.3505], ["H", 0.0, 0.3333, 0.3505], ["Si", 0.9944, 0.499, 0.9984], ["Si", 0.1614, 0.8287, 0.0005], ["Si", 0.0014, 0.0062, 0.9975], ["Si", 0.1673, 0.3374, 0.0026], ["Si", 0.329, 0.6632, 0.9998], ["Si", 0.3307, 0.162, 0.0006], ["Si", 0.4996, 0.4997, 0.0003], ["Si", 0.6642, 0.8321, 0.9984], ["Si", 0.4968, 0.997, 0.0], ["Si", 0.6617, 0.3307, 0.9975], ["Si", 0.8312, 0.6676, 0.998], ["Si", 0.827, 0.1634, 0.9991], ["C", 0.1618, 0.6631, 0.0137], ["C", 0.3298, 0.9956, 0.0141], ["C", 0.1662, 0.1673, 0.0139], ["C", 0.335, 0.5018, 0.0151], ["C", 0.4982, 0.8314, 0.0132], ["C", 0.4974, 0.331, 0.0135], ["C", 0.6663, 0.6677, 0.013], ["C", 0.8315, 0.9989, 0.0125], ["C", 0.6626, 0.1657, 0.0133], ["C", 0.8288, 0.4993, 0.0124], ["C", 0.9971, 0.8354, 0.0124], ["C", 0.9949, 0.3323, 0.0133], ["Si", 0.1654, 0.6655, 0.0562], ["Si", 0.3328, 0.999, 0.0565], ["Si", 0.1665, 0.1662, 0.0564], ["Si", 0.3342, 0.5007, 0.0568], ["Si", 0.4999, 0.8329, 0.056], ["Si", 0.4997, 0.3328, 0.0561], ["Si", 0.667, 0.6672, 0.0559], ["Si", 0.8331, 0.9995, 0.0557], ["Si", 0.6659, 0.1668, 0.056], ["Si", 0.8323, 0.4997, 0.0555], ["Si", 0.999, 0.8338, 0.0557], ["Si", 0.9983, 0.3333, 0.0561], ["C", 0.1667, 0.5, 0.0705], ["C", 0.3333, 0.8333, 0.0705], ["C", 0.1667, 1.0, 0.0705], ["C", 0.3333, 0.3333, 0.0705], ["C", 0.5, 0.6667, 0.0705], ["C", 0.5, 0.1667, 0.0705], ["C", 0.6667, 0.5, 0.0705], ["C", 0.8333, 0.8333, 0.0705], ["C", 0.6667, 1.0, 0.0705], ["C", 0.8333, 0.3333, 0.0705], ["C", 0.0, 0.6667, 0.0705], ["C", 0.0, 0.1667, 0.0705], ["Si", 0.1667, 0.5, 0.1129], ["Si", 0.3333, 0.8333, 0.1129], ["Si", 0.1667, 1.0, 0.1129], ["Si", 0.3333, 0.3333, 0.1129], ["Si", 0.5, 0.6667, 0.1129], ["Si", 0.5, 0.1667, 0.1129], ["Si", 0.6667, 0.5, 0.1129], ["Si", 0.8333, 0.8333, 0.1129], ["Si", 0.6667, 1.0, 0.1129], ["Si", 0.8333, 0.3333, 0.1129], ["Si", 0.0, 0.6667, 0.1129], ["Si", 0.0, 0.1667, 0.1129], ["C", 0.1667, 0.6667, 0.1271], ["C", 0.3333, 0.0, 0.1271], ["C", 0.1667, 0.1667, 0.1271], ["C", 0.3333, 0.5, 0.1271], ["C", 0.5, 0.8333, 0.1271], ["C", 0.5, 0.3333, 0.1271], ["C", 0.6667, 0.6667, 0.1271], ["C", 0.8333, 0.0, 0.1271], ["C", 0.6667, 0.1667, 0.1271], ["C", 0.8333, 0.5, 0.1271], ["C", 0.0, 0.8333, 0.1271], ["C", 0.0, 0.3333, 0.1271], ["Si", 0.1667, 0.6667, 0.1694], ["Si", 0.3333, 0.0, 0.1694], ["Si", 0.1667, 0.1667, 0.1694], ["Si", 0.3333, 0.5, 0.1694], ["Si", 0.5, 0.8333, 0.1694], ["Si", 0.5, 0.3333, 0.1694], ["Si", 0.6667, 0.6667, 0.1694], ["Si", 0.8333, 0.0, 0.1694], ["Si", 0.6667, 0.1667, 0.1694], ["Si", 0.8333, 0.5, 0.1694], ["Si", 0.0, 0.8333, 0.1694], ["Si", 0.0, 0.3333, 0.1694], ["C", 1.0, 0.5, 0.1834], ["C", 0.1667, 0.8333, 0.1834], ["C", 0.0, 0.0, 0.1834], ["C", 0.1667, 0.3333, 0.1834], ["C", 0.3333, 0.6667, 0.1834], ["C", 0.3333, 0.1667, 0.1834], ["C", 0.5, 0.5, 0.1834], ["C", 0.6667, 0.8333, 0.1834], ["C", 0.5, 1.0, 0.1834], ["C", 0.6667, 0.3333, 0.1834], ["C", 0.8333, 0.6667, 0.1834], ["C", 0.8333, 0.1667, 0.1834], ["Si", 1.0, 0.5, 0.2258], ["Si", 0.1667, 0.8333, 0.2258], ["Si", 0.0, 0.0, 0.2258], ["Si", 0.1667, 0.3333, 0.2258], ["Si", 0.3333, 0.6667, 0.2258], ["Si", 0.3333, 0.1667, 0.2258], ["Si", 0.5, 0.5, 0.2258], ["Si", 0.6667, 0.8333, 0.2258], ["Si", 0.5, 1.0, 0.2258], ["Si", 0.6667, 0.3333, 0.2258], ["Si", 0.8333, 0.6667, 0.2258], ["Si", 0.8333, 0.1667, 0.2258], ["C", 0.1667, 0.6667, 0.24], ["C", 0.3333, 0.0, 0.24], ["C", 0.1667, 0.1667, 0.24], ["C", 0.3333, 0.5, 0.24], ["C", 0.5, 0.8333, 0.24], ["C", 0.5, 0.3333, 0.24], ["C", 0.6667, 0.6667, 0.24], ["C", 0.8333, 0.0, 0.24], ["C", 0.6667, 0.1667, 0.24], ["C", 0.8333, 0.5, 0.24], ["C", 0.0, 0.8333, 0.24], ["C", 0.0, 0.3333, 0.24], ["H", 0.1667, 0.6667, 0.264], ["H", 0.3333, 0.0, 0.264], ["H", 0.1667, 0.1667, 0.264], ["H", 0.3333, 0.5, 0.264], ["H", 0.5, 0.8333, 0.264], ["H", 0.5, 0.3333, 0.264], ["H", 0.6667, 0.6667, 0.264], ["H", 0.8333, 0.0, 0.264], ["H", 0.6667, 0.1667, 0.264], ["H", 0.8333, 0.5, 0.264], ["H", 0.0, 0.8333, 0.264], ["H", 0.0, 0.3333, 0.264], ["O", 0.5121, 0.9993, 0.6524], ["Hf", 0.1513, 0.3211, 0.7404], ["O", 0.8262, 0.1499, 0.651], ["Hf", 0.7678, 0.545, 0.87], ["O", 0.3506, 0.9837, 0.6983], ["Hf", 0.5282, 0.1956, 0.6851], ["O", 0.8244, 0.4215, 0.7659], ["O", 0.0312, 0.3802, 0.7101], ["O", 0.8106, 0.1565, 0.9623], ["O", 0.6847, 0.8541, 0.8988], ["O", 0.948, 0.246, 0.7572], ["O", 0.5691, 0.3217, 0.7882], ["Hf", 0.9439, 0.6218, 0.7892], ["O", 0.2832, 0.9401, 0.8537], ["O", 0.3393, 0.157, 0.6558], ["O", 0.8807, 0.5779, 0.8327], ["Hf", 0.2676, 0.7602, 0.8764], ["Hf", 0.1547, 0.0258, 0.6875], ["O", 0.0288, 0.3005, 0.9184], ["O", 0.18, 0.6881, 0.6993], ["O", 0.3176, 0.6496, 0.9637], ["O", 0.1554, 0.1788, 0.7118], ["O", 0.0156, 0.0293, 0.9605], ["O", 0.1947, 0.2132, 0.7769], ["O", 0.1168, 0.678, 0.7652], ["O", 0.083, 0.8643, 0.8013], ["O", 0.1526, 0.8414, 0.9073], ["O", 0.2683, 0.5105, 0.7689], ["Ga", 0.1018, 0.1976, 0.9389], ["O", 0.8508, 0.7148, 0.9019], ["O", 0.5008, 0.5209, 0.6525], ["O", 0.3327, 0.4599, 0.825], ["O", 0.5263, 0.3116, 0.7183], ["O", 0.3176, 0.4969, 0.7119], ["Ga", 0.8584, 0.3305, 0.7306], ["O", 0.8398, 0.6579, 0.6515], ["O", 0.2829, 0.3107, 0.9204], ["O", 0.3346, 0.1472, 0.9634], ["O", 0.6614, 0.8301, 0.9606], ["O", 0.7551, 0.9579, 0.8254], ["Ga", 0.123, 0.0131, 0.7738], ["Hf", 0.622, 0.7999, 0.85], ["O", 0.0299, 0.0064, 0.6528], ["O", 0.9334, 0.9727, 0.7688], ["O", 0.4198, 0.1516, 0.9068], ["O", 0.0141, 0.5121, 0.6528], ["Hf", 0.4631, 0.6341, 0.7437], ["O", 0.6111, 0.4827, 0.9077], ["Hf", 0.8719, 0.0958, 0.7927], ["Hf", 0.5145, 0.4425, 0.817], ["Hf", 0.6209, 0.9617, 0.9276], ["O", 0.4881, 0.9874, 0.9626], ["O", 0.6511, 0.3247, 0.9603], ["Hf", 0.2459, 0.8235, 0.7366], ["O", 0.8237, 0.6674, 0.7627], ["O", 0.8721, 0.4837, 0.9033], ["O", 0.1555, 0.8215, 0.9633], ["Ga", 0.5425, 0.8944, 0.7791], ["O", 0.2024, 0.9815, 0.7419], ["O", 0.4226, 0.8942, 0.9095], ["O", 0.5095, 0.8061, 0.6938], ["O", 0.9802, 0.4996, 0.9608], ["Ga", 0.5653, 0.154, 0.7988], ["O", 0.4279, 0.7442, 0.8636], ["O", 0.1991, 0.6781, 0.8268], ["O", 0.1757, 0.3522, 0.9664], ["O", 0.4583, 0.6137, 0.9157], ["Hf", 0.8202, 0.8289, 0.7348], ["O", 0.1697, 0.3488, 0.6509], ["Hf", 0.9607, 0.6396, 0.6824], ["O", 0.3246, 0.6677, 0.6505], ["O", 0.9918, 0.8207, 0.7048], ["Hf", 0.9866, 0.6725, 0.9289], ["Ga", 0.5686, 0.6769, 0.6767], ["O", 0.5123, 0.5003, 0.9633], ["Hf", 0.2612, 0.5092, 0.9298], ["O", 0.8333, 0.6741, 0.9603], ["Ga", 0.3004, 0.6005, 0.8069], ["Hf", 0.178, 0.4912, 0.679], ["Hf", 0.3177, 0.9712, 0.9348], ["Ga", 0.3473, 0.835, 0.6728], ["O", 0.6469, 0.628, 0.8433], ["O", 0.8344, 0.9744, 0.706], ["O", 0.6798, 0.0906, 0.7807], ["Hf", 0.858, 0.3158, 0.9294], ["O", 0.6353, 0.6429, 0.7146], ["O", 0.5694, 0.1205, 0.8386], ["O", 0.7048, 0.148, 0.9082], ["O", 0.4916, 0.7503, 0.8077], ["O", 0.406, 0.7924, 0.7493], ["Ga", 0.2475, 0.8678, 0.8147], ["Hf", 0.7066, 0.0105, 0.6822], ["O", 0.3984, 0.9697, 0.7884], ["O", 0.6535, 0.318, 0.6522], ["Hf", 0.4758, 0.33, 0.9344], ["O", 0.6823, 0.8376, 0.651], ["O", 0.1653, 0.6016, 0.9066], ["Hf", 0.6631, 0.6811, 0.927], ["O", 0.1714, 0.8297, 0.6525], ["O", 0.6931, 0.1703, 0.7068], ["O", 0.5311, 0.5212, 0.7716], ["O", 0.8297, 0.4894, 0.7113], ["Ga", 0.1972, 0.2673, 0.8171], ["O", 0.0144, 0.2186, 0.8226], ["Hf", 0.6609, 0.4554, 0.7475], ["O", 0.5901, 0.3713, 0.8531], ["O", 0.3369, 0.2239, 0.8311], ["O", 0.6533, 0.8258, 0.7566], ["Hf", 0.4364, 0.1558, 0.8606]]}, "definitions": "The barrier for holes is the channel's valence edge less the insulator's, and that for electrons is the insulator's conduction edge less the channel's. By our own rule, the glass's valence edge passes over one filled level for every 20 anions, which in oxides usually puts it 0.2 to 0.7 eV under the highest, and with nitrogen can put it further. Its conduction edge passes over up to as many empty levels that are spread over fewer than ten atoms.", "run_times": ["r²SCAN and HSE06 on the channel's crystal (8 atoms): 8 s on 16 vCPUs (Intel Xeon).", "melt, quench and vibrations of the glass with PET-MAD, 6 runs (114 atoms): 1,248 to 3,515 s each on 4 vCPUs (AMD EPYC, Intel Xeon).", "r²SCAN relaxation of the glass in the DFT code, 6 runs (114 atoms): 141 to 385 s each on 16 vCPUs (AMD EPYC).", "levels of the glass in the DFT code, once with HSE06 and twice with dielectric-dependent PBE0, 6 runs (114 atoms): 635 to 1,113 s each on 16 vCPUs (AMD EPYC, Intel Xeon).", "melt and quench of the insulator on the channel with PET-MAD, 10 runs (277 atoms): 1,128 to 1,745 s each on 16 vCPUs (AMD EPYC).", "r²SCAN relaxation of the stack in the DFT code, 10 runs (373 atoms): 254 to 435 s each on 16 vCPUs (Intel Xeon)."]}